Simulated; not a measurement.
{"formula": "V2O3(OH)", "space_group": "Pm", "property": "magnetic ordering temperature, exchange couplings and magnons", "method": {"name": "r²SCAN+U (U = 1 eV on V) fit to collinear orders' energies, with a classical Monte Carlo", "program": "The DFT code and UppASD 6.0.2", "known_error": "On oxides and fluorides with a U it was mostly too low, and came within a quarter of the measured ordering temperature for 7 of 9 in our first test but only 1 of 11 in a second, where it gave 0.1 to 2 times the measured one, and it was far too high for a ferromagnetic iodide."}, "notes": ["These values belong to the calculated collinear order, which may well not be the real one, and another order would have others.", "The Curie–Weiss temperature is much rougher than an ordering temperature, and can have the wrong sign where couplings compete.", "A coupling's neighbours are the number of such pairs that an atom of its first site has, on average.", "With a U the couplings and magnons may still be too strong. Classical spins order too low, which can hide that in the temperature.", "An element's sites are numbered as they come in the structure.", "The remaining notes are on the crystal's structure and ground state.", "In our tests on oxides, the gap in r²SCAN with a U missed measured ones by 0.5 eV on average, and was about as often too wide as too narrow.", "r²SCAN+U can choose the wrong magnetic order, or give one to a crystal that really has none."], "structure": {"cell": {"a": 4.486, "b": 2.977, "c": 4.771, "beta": 93.34}, "sites": [["V", "1a", 0, 0, 0], ["V", "1b", 0.4653, 0.5, 0.5359], ["O", "1a", 0.2386, 0, 0.7129], ["O", "1a", 0.7104, 0, 0.3669], ["O", "1b", 0.183, 0.5, 0.2125], ["O", "1b", 0.7548, 0.5, 0.8573], ["H", "1a", 0.8955, 0, 0.4866]], "relaxed_in": "r²SCAN+U (U = 1 eV on V)", "starting_structure": "a calculated one from the Materials Project"}, "values": {"curie_temperature_K": null, "mean_field_temperature_K": null, "curie_weiss_temperature_K": 109, "model_keeps_the_order": null, "magnon_bandwidth_meV": null, "mean_spins_with_what_they_induce_μB": {"V1": 1.0, "V2": 2.0}, "chief_couplings": [{"pair": "V1–V1", "distance_Å": 2.98, "neighbours": 2, "J_meV": 10.5}, {"pair": "V2–V2", "distance_Å": 2.98, "neighbours": 2, "J_meV": -23.4}, {"pair": "V1–V2", "distance_Å": 3.47, "neighbours": 2, "J_meV": 17.8}, {"pair": "V1–V2", "distance_Å": 3.5, "neighbours": 2, "J_meV": 9.3}, {"pair": "V1–V2", "distance_Å": 3.53, "neighbours": 2, "J_meV": 9.6}, {"pair": "V1–V2", "distance_Å": 3.9, "neighbours": 2, "J_meV": 1.6}]}, "ground_state": {"method": "r²SCAN+U", "program": "dft", "energy_above_hull_meV_per_atom": 30, "magnetic_order": "ferromagnetic"}, "notes_on_the_results": {"notes": ["The couplings are from the energies of collinear orders, with the relaxed crystal held. 34 runs were made, in cells of up to 28 atoms, of which 5 are left out, for moments that changed their sizes or directions. The k-meshes have 72 to 280 points.", "They are fitted to E = −Σ J e·e over pairs of unit vectors, so a positive J favours parallel spins. There are 7 couplings, out to 4.5 Å, which take in those of longer bonds. Of the couplings, 1 is too small to tell from none, and taken as none. The fit has no separate term for one bond within that reach, at 4.49 Å, so its coupling is either missing or taken in by others. The model lacks a coupling between spins two steps apart along a row of neighbours, at 6.0 Å. The fit misses the energies by 0.92 meV per spin, where those energies span 56 meV per spin. So large a misfit could hide weak couplings that matter, so the results are rough.", "All of one atom's couplings add up to: V1 +97.7, V2 +30.0 meV.", "Cooled in UppASD, the model ends in a spiral or canted state, 0.75 meV per spin below this order. That gain is 2.3% of the cooled state's energy. In that state the V2–V2 pairs at 2.98 Å that are parallel in this order have a mean cosine of +0.35, and the V1–V2 pairs at 3.47 Å that are parallel in this order have a mean cosine of +0.82. The gain is under twice what the fit misses its own energies by, so it doesn't show which state is really lower.", "In a classical Monte Carlo (UppASD) the cooled state orders at 172 K, against 274 K in mean field. Since that state isn't the collinear order that was calculated, neither of its temperatures is given as a value.", "With the same couplings, quantum spins that all had one S would have mean-field and Curie–Weiss temperatures (S + 1)/S times as large as these classical ones. But the model's moments differ in size, and if the real spins do too, no such factor holds.", "The remaining notes are on the crystal's structure and ground state.", "Another structure of this formula, one built by analogy in space group Pmc2_1, lies 27 meV per atom below the crystal.", "The gap depends on the magnetic order: on the k-points of the final runs in r²SCAN+U, an order with opposed spins at +16.7 meV per V has a gap about 0.4 eV wider than the given order's."]}, "run_times": {"this_property": ["r²SCAN+U single point, 20 runs (spin-polarised): from 21 s (7 atoms, 280 k-points) to 60 s (14 atoms, 150 k-points) on 4 vCPUs (Intel Xeon), summing to 12 min.", "r²SCAN+U single point, 14 runs (spin-polarised): from 12 s (14 atoms, 150 k-points) to 48 s (28 atoms, 72 k-points) on 16 vCPUs (Intel Xeon), summing to 6.8 min.", "UppASD, classical Heisenberg Monte Carlo temperature scan with the model's ground state (2 spins and 10 couplings per cell, supercells of some thousands of spins): 25 s on 16 vCPUs (Intel Xeon).", "Together these used 2.8 vCPU-hours."]}}